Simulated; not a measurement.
{"formula": "Rh2GeP", "space_group": "Pmc2_1", "property": "plasma frequency and Fermi velocity", "method": {"name": "r²SCAN", "program": "The DFT code and BoltzTraP2 26.3.1", "known_error": "In our tests on 28 metals, its plasma frequencies missed the measured ones by 13% in the median and were mostly too high, most of all in the magnets Fe and FeSn, at 1.7 and 2.6 times the measured."}, "notes": ["BoltzTraP2 interpolated the bands from 295 irreducible k-points. The sums over the Fermi surface are at 300 K, without spin–orbit coupling. The plasma frequency is Drude's, unscreened. All electrons are taken to have one mean free path λ, which isn't calculated. Correlations that make electrons heavier are left out."], "values": {"plasma_frequency_eV": 3.67, "rms_fermi_velocity_1e5_m_per_s": 6.96, "resistivity_times_mean_free_path_1e-16_ohm_m2": 25.7, "lowest_plasma_frequency_eV": 2.79, "highest_plasma_frequency_eV": 4.84, "resistivity_times_mean_free_path_along_best_axis_1e-16_ohm_m2": 14.8, "resistivity_times_mean_free_path_along_worst_axis_1e-16_ohm_m2": 45.3}, "structure": {"cell": {"a": 3.482, "b": 6.088, "c": 5.482}, "sites": [["Rh", "2a", 0, 0.0339, 0], ["Rh", "2b", 0.5, 0.4355, 0.0202], ["Ge", "2a", 0, 0.3351, 0.702], ["P", "2b", 0.5, 0.1732, 0.3221]], "relaxed_in": "r²SCAN", "starting_structure": "a calculated one from the Open Quantum Materials Database"}, "ground_state": {"method": "r²SCAN", "program": "dft", "energy_above_hull_meV_per_atom": 28, "magnetic_order": "none"}, "notes_on_the_results": {"notes": ["The plasma frequency is 4.84 eV along a, 3.02 along b and 2.79 along c, with a root mean square of 3.67. On their own k-mesh, these sums have 0.15 states per eV and atom at the Fermi level.", "The resistivity times λ is 14.8 × 10⁻¹⁶ Ω m² along a, 36.9 along b and 45.3 along c, with a harmonic mean of 25.7.", "The remaining notes are on the crystal's structure and ground state.", "The crystal lies 28 meV per atom above another structure of this formula, one from Alexandria in space group P2_1/c."]}, "run_times": {"this_property": ["r²SCAN single point with band energies (8 atoms, 400 k-points, bands at 120 k-points): 36 s on 4 vCPUs (Intel Xeon).", "r²SCAN single point with band energies, 2 runs (8 atoms, 400 k-points): 17 s (bands at 295 k-points) and 18 s (bands at 320 k-points) on 16 vCPUs (Intel Xeon).", "BoltzTraP2, band interpolation and Boltzmann transport, 2 runs (8 atoms, 2 bands): 4 s (120 irreducible k-points) and 4 s (295 irreducible k-points) on 4 vCPUs (AMD EPYC).", "Together these used 12 vCPU-minutes."]}}